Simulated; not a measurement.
{"series": "K on Sb's site in different crystals", "what_changes": "the host, in order of its band gap", "about": "These values are gathered from the members' own records, and the series may have further members that aren't given here. A pair of members is compared in the methods that have both. The methods disagree on it if two put it in opposite orders, each by more than any stated margin, and it's otherwise too close to tell if one is within that margin. Signs are counted likewise. A percentage is null where the mean size is within the margin. Agreement between methods doesn't show that they're right.", "quantities": [{"quantity": "the acceptor level, at which it turns negative, in eV above the valence-band top", "methods_and_checks": ["Each member is one guest atom in a supercell at one k-point, corrected for the cell's size, and usually by a larger cell in r²SCAN, which in narrow gaps has four. With VASP its structures were searched for in PBEsol and relaxed in r²SCAN, with rVV10 where that is named. The hybrids HSE06 and DD-RSH-CAM, in our DFT code, start mainly from those and from each other's, and r²SCAN's levels are set against HSE06's band edges, so the three aren't independent. Spin–orbit coupling is left out. Where an element has several sites, members may be on different ones. A value that isn't settled is left out, and the members' own records have further doubts. On 104 measured levels r²SCAN was 14% of the gap off on average, which passed our mark. It missed on 3d metals on a site and in Ge. On 105 measured levels HSE06 was 13% of the gap off on average, which passed our mark. It missed on 3d metals on a site, on interstitials and in Ge. On 98 measured levels DD-RSH-CAM was 16% of the gap off on average, which passed our mark. It missed on 3d metals on a site, on interstitials, in Ge, on single acceptors, on interstitial hydrogen and on 3d metals. The tests of the method as it's run here weren't blind: the calculation, and our rules for which values count, were refined after results on those cases had been seen, though nothing was fitted to them. In earlier blind tests against measurement, all three passed our mark on hydrogen and missed it on single donors, and r²SCAN passed it on 3d metals and missed it on single acceptors. A level in the gap is never negative, so the tally of signs says nothing here."], "members": [{"member": "Sb2Te3 (R-3m)", "note": "A hydrogen-like model gives it in each method.", "r²SCAN+rVV10": 0.0, "HSE06": 0.0, "DD-RSH-CAM": 0.0}, {"member": "Sb2Se3 (Pnma)", "note": "It is (0/−2) in each method.", "r²SCAN+rVV10": 0.36, "HSE06": 0.45, "DD-RSH-CAM": 0.41}, {"member": "Sb2S3 (Pnma)", "note": "It is (0/−2) in each method.", "r²SCAN+rVV10": 0.5, "HSE06": 0.57, "DD-RSH-CAM": 0.56}], "agreement": {"margin": 0.05, "all methods": {"on_each_member's_sign": {"agree": 2, "disagree": 0, "too_close_to_tell": 1}, "on_each_pair's_order": {"agree": 3, "disagree": 0}}, "HSE06 against r²SCAN+rVV10": {"on_each_member's_sign": {"agree": 2, "disagree": 0, "too_close_to_tell": 1}, "on_each_pair's_order": {"agree": 3, "disagree": 0}, "mean_difference": 0.0533, "mean_absolute_difference_as_percent_of_the_mean_size": 18.6, "mean_absolute_difference_in_changes_between_members_as_percent_of_their_mean_size": 18.0}, "DD-RSH-CAM against r²SCAN+rVV10": {"on_each_member's_sign": {"agree": 2, "disagree": 0, "too_close_to_tell": 1}, "on_each_pair's_order": {"agree": 3, "disagree": 0}, "mean_difference": 0.0367, "mean_absolute_difference_as_percent_of_the_mean_size": 12.8, "mean_absolute_difference_in_changes_between_members_as_percent_of_their_mean_size": 12.0}}}, {"quantity": "formation energy from the elements at 0 K, with the Fermi level in mid-gap, in eV", "methods_and_checks": ["The guest comes from its element at 0 K, and any atom that it replaces returns to its own, so no compound limits their chemical potentials. The Fermi level is in the middle of HSE06's gap, and each method has its own lowest charge there. The elements have r²SCAN's structures and magnetic orders in each method, but for weak moments and moves worth under 0.05 eV, and any change that r²SCAN found in a larger supercell is added in each. Unless it's noted otherwise, the r²SCAN and rev-vdW-DF2 values are VASP's, shifted by our DFT code's difference from it on single points in r²SCAN. The HSE06 value comes from the same code and supercells as its levels, with no dispersion forces. The rev-vdW-DF2 value comes from single points in VASP on r²SCAN's structures and spins, at each charge within 0.5 eV of the lowest in r²SCAN. HSE06's and rev-vdW-DF2's formation energies haven't been checked against measurements."], "members": [{"member": "Sb2Te3 (R-3m)", "r²SCAN+rVV10": -1.58, "HSE06": -1.48, "rev-vdW-DF2": -1.28}, {"member": "Sb2Se3 (Pnma)", "r²SCAN+rVV10": -1.58, "HSE06": -1.29, "rev-vdW-DF2": -1.25}, {"member": "Sb2S3 (Pnma)", "r²SCAN+rVV10": -1.75, "HSE06": -1.52, "rev-vdW-DF2": -1.51}], "agreement": {"margin": 0.1, "all methods": {"on_each_member's_sign": {"agree": 3, "disagree": 0}, "on_each_pair's_order": {"agree": 1, "disagree": 0, "too_close_to_tell": 2}}, "HSE06 against r²SCAN+rVV10": {"on_each_member's_sign": {"agree": 3, "disagree": 0}, "on_each_pair's_order": {"agree": 1, "disagree": 0, "too_close_to_tell": 2}, "mean_difference": 0.207, "mean_absolute_difference_as_percent_of_the_mean_size": 12.6, "mean_absolute_difference_in_changes_between_members_as_percent_of_their_mean_size": 111.8}, "rev-vdW-DF2 against r²SCAN+rVV10": {"on_each_member's_sign": {"agree": 3, "disagree": 0}, "on_each_pair's_order": {"agree": 2, "disagree": 0, "too_close_to_tell": 1}, "mean_difference": 0.29, "mean_absolute_difference_as_percent_of_the_mean_size": 17.7, "mean_absolute_difference_in_changes_between_members_as_percent_of_their_mean_size": 52.9}}}]}